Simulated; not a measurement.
{"formula": "La2ScZrSb4", "space_group": "P2/m", "property": "plasma frequency and Fermi velocity", "method": {"name": "r²SCAN+rVV10", "program": "The DFT code and BoltzTraP2 26.3.1", "known_error": "In our tests on 28 metals, its plasma frequencies missed the measured ones by 13% in the median and were mostly too high, most of all in the magnets Fe and FeSn, at 1.7 and 2.6 times the measured."}, "notes": ["BoltzTraP2 interpolated the bands from 666 irreducible k-points. The sums over the Fermi surface are at 300 K, without spin–orbit coupling. The plasma frequency is Drude's, unscreened. All electrons are taken to have one mean free path λ, which isn't calculated. Correlations that make electrons heavier are left out."], "structure": {"cell": {"a": 7.553, "b": 4.35, "c": 7.577, "beta": 109.39}, "sites": [["La", "1a", 0, 0, 0], ["La", "1e", 0.5, 0.5, 0], ["Sc", "1f", 0, 0.5, 0.5], ["Zr", "1g", 0.5, 0, 0.5], ["Sb", "2m", 0.2408, 0, 0.7206], ["Sb", "2n", 0.2599, 0.5, 0.279]], "relaxed_in": "r²SCAN+rVV10", "starting_structure": "a calculated one from the Alexandria database"}, "values": {"plasma_frequency_eV": 3.27, "rms_fermi_velocity_1e5_m_per_s": 6.32, "resistivity_times_mean_free_path_1e-16_ohm_m2": 29.4, "lowest_plasma_frequency_eV": 3.16, "highest_plasma_frequency_eV": 3.35, "resistivity_times_mean_free_path_along_best_axis_1e-16_ohm_m2": 28.6, "resistivity_times_mean_free_path_along_worst_axis_1e-16_ohm_m2": 31.0}, "ground_state": {"method": "r²SCAN+rVV10", "program": "dft", "energy_above_hull_meV_per_atom": 34, "magnetic_order": "none"}, "notes_on_the_results": {"notes": ["The plasma frequency is 3.35 eV along b, 3.30 at 4° from c and 3.16 at 4° from the normal to the bc plane, with a root mean square of 3.27. On their own k-mesh, these sums have 0.30 states per eV and atom at the Fermi level.", "The resistivity times λ is 31.0 × 10⁻¹⁶ Ω m² at 2° from a and 28.6 across that direction, with a harmonic mean of 29.4."]}, "run_times": {"this_property": ["r²SCAN+rVV10 single point with band energies, 5 runs (8 atoms, 210 k-points): from 10 s (bands at 100 k-points) to 20 s (bands at 666 k-points) on 16 vCPUs (AMD EPYC), summing to 80 s.", "BoltzTraP2, band interpolation and Boltzmann transport, 3 runs (8 atoms, 6 bands): from 3 s (100 irreducible k-points) to 4 s (666 irreducible k-points) on 4 vCPUs (AMD EPYC), summing to 10 s.", "Together these used 22 vCPU-minutes."]}}